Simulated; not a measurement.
{"formula": "RhAu8", "space_group": "I4/mmm", "property": "orbital make-up of the electronic states", "method": {"name": "r²SCAN, with Löwdin's projections of the states", "program": "our DFT code", "known_error": "In our tests on 61 crystals, our DFT code and VASP agreed within 0.05 eV on a centre and 1 point on a share nine times in ten, but another choice of orbitals often changes a share by 10 to 60% of itself, and typically moves a centre by 0.1 eV, or by 0.3 for an early metal's d and 0.7 for a metal's p."}, "notes": ["Our DFT code projects the states on free atoms' orbitals, made orthogonal by Löwdin's method, and our own script averages over energy, so counts and shares are approximate.", "A shell's centre is the mean energy of the middle 80% of its filled states, over all its element's atoms, and its marks are the means around their 10% and 90% points. Its count includes its share of the bonds, so a formally empty shell has one too.", "Energies are from the Fermi level, and states are counted down to −12 eV. A shell may have gaps between its marks, so its centre is a mean and needn't be a level. Weight in a distant band can pull a mark far out, and the centre too.", "Densities of states are of both spins, and are converged to about 5%, except beside narrow peaks and in dips. Those at the Fermi level are averaged over about 0.1 eV, so beside a steep edge they take in its tail.", "The rest of the states lies in shells that aren't named, such as most elements' outer s, or in no orbital, as between the atoms. Most metals' empty p shells aren't projected on, so their neighbours' counts and shares take in part of that weight.", "These states are calculated without spin–orbit coupling, which would split Au 5d."], "values": {"filled_shells": {"Rh 4d": {"electrons_per_atom": 8.6, "centre_eV": -1.31, "lower_mark_eV": -4.6, "upper_mark_eV": -0.3}, "Au 5d": {"electrons_per_atom": 9.7, "centre_eV": -4.16, "lower_mark_eV": -6.2, "upper_mark_eV": -2.0}}, "states_at_the_fermi_level_per_eV_per_atom": 0.5, "mean_states_per_eV_per_atom_in_ranges_from_the_fermi_level": {"−1.5 to 0 eV": 0.8, "−0.3 to 0 eV": 0.64, "0 to 0.3 eV": 0.39, "0 to 1.5 eV": 0.28}, "shares_at_the_fermi_level_percent": {"Rh 4d": 36, "Au 5d": 28, "the rest": 36}, "states_at_the_fermi_level_per_eV_per_atom_of_its_element": {"Rh 4d": 1.62, "Au 5d": 0.16}}, "structure": {"cell": {"a": 8.68, "c": 4.082}, "sites": [["Rh", "2a", 0, 0, 0], ["Au", "8h", 0.3362, 0.3362, 0], ["Au", "8i", 0.3304, 0, 0]], "relaxed_in": "r²SCAN", "starting_structure": "a calculated one from the Alexandria database"}, "ground_state": {"method": "r²SCAN", "program": "our DFT code", "energy_above_hull_meV_per_atom": 55, "magnetic_order": "none"}, "notes_on_the_results": {"notes": ["Within 1.5 eV of the Fermi level the density of states, per eV and atom and averaged over about 0.1 eV, is highest (1.66) at −0.65 eV. It stays above half of that from −0.88 to −0.33 eV. Within 1.5 eV of the Fermi level it is lowest (0.17) at +0.75 eV."]}, "run_times": {"this_property": ["Our DFT code, r²SCAN single point with density of states (9 atoms, 10×10×10 k-mesh, 18×18×18 k-mesh for the density of states): 1.8 min on 4 vCPUs (Intel Xeon 6975P-C)."]}}